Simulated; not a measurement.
{"film": "amorphous InGaZnO₄ of low density (5.53 g/cm³)", "defect": "an oxygen vacancy", "method": "Plane-wave PAW DFT in VASP 6.6.1, with the potentials In_d, Ga_d_GW, Zn, O and H, at 450 eV, in a periodic amorphous cell of about 72 metal atoms, made self-consistent at the one k-point (¼, ¼, ¼). Each run begins with a rough one in PBEsol, which in a charged cell gives a BRMIX warning, as it starts from neutral atoms. Every run is a single point at a structure that r²SCAN relaxed in our DFT code, in a cell that a learned potential had quenched. A defect's structure is a minimum from a search about one site. It needn't be the lowest there, nor its charge the stable one. The cell has one defect for about 100 O, and a uniform background cancels any charge. Its O are matched to the perfect film's by the least movement, which also names any vacant site, and a distance from the defect is from the nearest of that site and its H. r²SCAN and LAK are meta-GGAs, and HSE06 is a screened hybrid. A quadrupole coupling, as NMR sees it, is C_Q = eQV_zz/h, where V_zz is the largest principal value in size of the electric field gradient at the nucleus, with the atoms at rest and no spin. η is that tensor's asymmetry, from 0 to 1, and near 1 the sign of C_Q means little. Q is 2.85783 for ²H, −25.58 for ¹⁷O, 772 for ¹¹⁵In, 107 for ⁷¹Ga and 122 for ⁶⁷Zn, in mb (Pyykkö, Mol. Phys. 116, 1328, 2018), the last good to 8%. The cores are frozen, so their polarisation is left out. The atoms described are any H, any hydroxyl's O, the nearest metal to any H on metal and, where electrons are trapped, the nearby metal or pair of metals whose spheres gain most s electrons in r²SCAN. Beside an H, those must also match the metals that hold the electrons in our DFT code. If that leaves no O or no metal, the most changed one is added, which is that within 4 Å whose 1s level the defect moves most, up or down. In, Ga and Zn count as bonded to O within 2.65, 2.35 and 2.5 Å, and to H within 2.45, 2.2 and 2.25, and H to O within 1.3.", "film's_making": "The film is modelled by 8 cubic, periodic and stoichiometric cells of 168 atoms, with no surface and no hydrogen of their own. A learned potential cooled each from a melt, at 10 K/ps from 1,900 to 700 K, in a swollen box that it then released, which left it less dense, with wider voids. r²SCAN relaxed the cells to zero pressure, though a cube keeps a shear stress of about 1 GPa, and aged them: it put a vacancy (neutral, and +2) or a proton at each O, or a hydride beside each metal atom, relaxed, undid that and relaxed again, and kept any form that was over 0.04 eV lower with no O–O or metal–metal bond. A wider search can still find lower ones. A sputtered or ALD film isn't made so, and its structure may differ.", "known_errors": "Against PySCF's r²SCAN with all electrons in 11 small molecules, the gradients at In, Ga and Zn were on average 10 to 12% too small with the usual potentials, and 2 to 4% with semicore ones, which free the next s and p shells. With either they were about 4% too small at O, and 3% too large at H. In four cells of amorphous InGaZnO₄, semicore potentials raised In's by 10%, Ga's by 9% and Zn's by 4%. No value here is corrected for that. In five defects' cells with the usual potentials, a cutoff of 600 eV or four k-points moved an element's in r²SCAN by under 1% on average. No larger cell was tried, and no second code has repeated a film.", "lab_check": "Against seven measured couplings of Zn, Ga and O in crystalline oxides and hydroxides, r²SCAN's median miss was 20%, which misses our bar of 15%, LAK's 20% and HSE06's 18%. r²SCAN's were 20 to 26% too small at three Ga, 43% at the one Zn, and up to 17% too large at three O. With semicore potentials, which we tried afterwards, its median miss was 18%. We found none at In or H, or in a film.", "series": "Quadrupole couplings: oxygen vacancies in amorphous InGaZnO₄ of low density (5.53 g/cm³)", "cell": {"name": "cell 1, site 145", "atoms_with_no_defect": "In24 Ga24 Zn24 O96", "side_Å": 13.11, "film's_density_g/cm³": 5.53}, "charge": "0", "metals_about_the_vacant_site_in_the_perfect_film": "In3Ga", "atoms_within_4_Å_of_the_defect_or_described_below,_by_their_numbers_in_this_cell,_xyz_in_Å": "the vacant site: 0.00 0.00 0.00; O 91: -1.60 -0.61 0.14; In 3: -0.24 -1.91 1.02; Ga 28: -1.56 -0.05 -1.57; O 99: 1.45 1.43 0.97; In 13: 0.44 2.24 -0.64; In 8: 2.42 -1.33 0.14; O 121: 1.64 1.05 -2.02; O 147: -1.04 1.69 -2.04; O 162: -0.42 -1.07 -2.64; O 84: -0.60 -0.74 2.83; In 18: 0.70 0.91 2.81; Zn 48: 1.58 -0.75 -2.86; Zn 51: -3.42 -0.95 0.74; O 106: -1.29 3.48 0.03; O 158: -0.68 2.41 2.86; O 95: 3.84 0.23 0.04; O 90: 2.91 -1.83 -1.89; O 101: -3.27 0.06 -2.20; O 163: 2.39 -0.58 3.13; Zn 64: 0.36 1.64 -3.62", "nuclei": [{"nucleus": "¹⁷O of atom 91", "is": "the most changed O within 4 Å", "neighbours_(and_how_many_O_each_metal_has)": "Ga at 1.80 Å (4 O), Zn at 1.95 Å (4 O), In at 2.08 Å (3 O)", "from_the_defect_Å": 1.72, "in_the_perfect_film": "Zn at 1.91 Å (4 O), Ga at 1.94 Å (5 O), In at 2.06 Å (5 O)", "moved_from_there_Å": 1.14, "in_the_perfect_film_in_r²SCAN": {"C_Q_MHz": 3.29, "η": 0.37}, "C_Q_MHz": {"r²SCAN": 4.06, "LAK": 3.66, "HSE06": 4.3}, "η": {"r²SCAN": 0.57, "LAK": 0.6, "HSE06": 0.57}}, {"nucleus": "¹¹⁵In of atom 3", "is": "a metal with a share of the trapped electrons", "neighbours": "O at 2.08, 2.18 and 2.18 Å; nearest metal In at 2.87 Å", "from_the_defect_Å": 2.18, "in_the_perfect_film": "O at 2.06, 2.07, 2.15, 2.19 and 2.32 Å; nearest metal Ga at 3.13 Å", "moved_from_there_Å": 0.38, "s_electrons_gained_in_r²SCAN": 0.15, "in_the_perfect_film_in_r²SCAN": {"C_Q_MHz": -300, "η": 0.26}, "C_Q_MHz": {"r²SCAN": -323, "LAK": -327, "HSE06": -341}, "η": {"r²SCAN": 0.28, "LAK": 0.28, "HSE06": 0.28}}, {"nucleus": "¹¹⁵In of atom 8", "is": "a metal with a share of the trapped electrons", "neighbours": "O at 2.06, 2.11 and 2.14 Å; nearest metal In at 2.87 Å", "from_the_defect_Å": 2.76, "in_the_perfect_film": "O at 2.13, 2.15, 2.17, 2.25, 2.29 and 2.46 Å; nearest metal Zn at 3.02 Å", "moved_from_there_Å": 0.79, "s_electrons_gained_in_r²SCAN": 0.11, "in_the_perfect_film_in_r²SCAN": {"C_Q_MHz": -169, "η": 0.62}, "C_Q_MHz": {"r²SCAN": -232, "LAK": -241, "HSE06": -248}, "η": {"r²SCAN": 0.56, "LAK": 0.53, "HSE06": 0.54}}], "other_atoms_within_4_Å": {"columns": "the atom (and its neighbours), its distance from the defect in Å, C_Q in MHz in the perfect film in r²SCAN, the same here in r²SCAN, LAK and HSE06, and η here in r²SCAN", "rows": ["Ga 28 (4 O, was 5 O) 2.22 16.7 12.5 12.5 13.1 0.83", "O 99 (In2Zn, was In3Zn) 2.26 2.55 4.42 4.08 4.68 0.94", "In 13 (5 O, was 6 O) 2.38 196 138 136 147 0.81", "O 121 (InZn3, was In2Zn2) 2.81 -1.98 3.33 3.15 3.49 0.37", "O 147 (InGaZn2) 2.84 -0.84 2.36 2.23 2.51 0.48", "O 162 (Ga2Zn) 2.88 4.62 4.77 4.39 4.94 0.36", "O 84 (In3Zn) 2.98 -1.72 1.47 1.36 1.61 0.40", "In 18 (5 O) 3.04 228 74 74 -79 0.96", "Zn 48 (4 O) 3.35 -21.8 22.1 22.6 22.5 0.48", "Zn 51 (4 O) 3.63 -14.0 26.6 27.1 27.0 0.45", "O 106 (In3Zn) 3.71 -1.29 -1.47 -1.46 -1.58 0.15", "O 158 (In2Zn) 3.81 4.60 4.36 4.01 4.58 0.71", "O 95 (In2Zn2) 3.85 -3.99 -3.55 -3.33 -3.77 0.20", "O 90 (InGaZn2, was InGaZn) 3.92 5.53 4.91 4.44 5.14 0.43", "O 101 (InGaZn) 3.94 4.01 4.89 4.58 5.06 0.17", "O 163 (InGaZn) 3.97 4.56 4.50 4.23 4.69 0.66", "Zn 64 (5 O, was 4 O) 3.99 -23.6 20.6 21.0 20.8 0.20"]}, "run_times": ["r²SCAN ground state, with core levels and field gradients, in VASP, 2 runs (167 to 168 atoms): 587 to 1,008 s each on 16 vCPUs (AMD EPYC, Intel Xeon).", "LAK ground state, with core levels and field gradients, in VASP (167 atoms): 856 s on 16 vCPUs (AMD EPYC).", "HSE06 ground state, with core levels and field gradients, in VASP (167 atoms): 2,574 s on 16 vCPUs (Intel Xeon)."]}